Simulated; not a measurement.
{"formula": "BaV6O11", "space_group": "P6_3mc", "property": "the elastic constants, and the bulk, shear and Young's moduli", "method": {"name": "small strains, starting from the crystal as relaxed in AM05", "program": "VASP 6.6.1", "run_in": "AM05", "as_run": ["VASP strained the relaxed crystal, in AM05."], "by_quantity": ["bulk modulus: AM05, Hill's mean", "elastic constant C₁₁, elastic constant C₁₂, elastic constant C₁₃, elastic constant C₃₃, elastic constant C₄₄, elastic constant C₆₆: AM05; in the listed cell's axes, as a mean over any domains of the calculated P6_3mc structure"], "in_general": "The cell is strained slightly along each independent direction, its atoms are relaxed, and the elastic constants are read from the stresses, in the ground state's own method and magnetic order. The moduli are Hill's means for a dense polycrystal at 0 K. They say how a perfect crystal gives at first, and nothing of when it yields or breaks. Our DFT code, VASP or ABINIT gives the forces and stresses, and our own scripts fit the constants to them. Outside our DFT code they also relax the atoms, and they correct VASP's stress for its cutoff.", "caveats": ["The ground state's runs didn't search the filling of the open d or f shell, so a state of lower energy, perhaps with a gap, may have been missed."]}, "notes": ["VASP strained the relaxed crystal, in AM05."], "caution": "Some of these results are doubtful; see the notes after them.", "structure": {"cell": {"a": 5.664, "c": 13.337}, "sites": [["Ba", "2b", "1/3", "2/3", 0], ["V", "2a", 0, 0, 0.0944], ["V", "2a", 0, 0, 0.3898], ["V", "2b", "1/3", "2/3", 0.4613], ["V", "6c", 0.4791, 0.5209, 0.7368], ["O", "2b", "1/3", "2/3", 0.3226], ["O", "2b", "1/3", "2/3", 0.6378], ["O", "6c", 0.1532, 0.8468, 0.4893], ["O", "6c", 0.1682, 0.8318, 0.1614], ["O", "6c", 0.1697, 0.8303, 0.822]], "relaxed_in": "AM05", "starting_structure": "a calculated one from the Materials Project"}, "values": {"bulk_modulus_in_GPa": 185, "shear_modulus_in_GPa": 92, "Young's_modulus_in_GPa": 236}, "notes_on_the_results": {"notes": ["Elastic constants in GPa (atoms relaxed under strains of about 2%, x along a and y in the plane of a and b): C₁₁ = 356, C₁₂ = 151, C₁₃ = 125, C₃₃ = 217, C₄₄ = 93.3.", "A polycrystal, by Hill's mean: bulk modulus 185 GPa, shear modulus 91.6 GPa, Young's modulus 236 GPa, Poisson's ratio 0.29.", "A strain moves atoms by up to 0.07 Å, so a constant may depend on the strain's size."]}, "run_times": {"this_calculation": ["The learned potential PET-OMat, finite-difference Hessian to precondition DFT's relaxation, 5 runs (36 atoms): 12 to 21 s each on 4 vCPUs (AMD EPYC), summing to 80 s.", "VASP, AM05 relaxation in a fixed cell for the elastic constants, 5 runs (36 atoms, 400 k-points, spin-polarised): from 59 min (4 steps) to 11 h (9 steps) on 32 vCPUs, summing to 25 h.", "VASP, AM05 single point for the elastic constants (36 atoms, 400 k-points, spin-polarised): 15 min on 32 vCPUs (Intel Xeon).", "Together these used 824 vCPU-hours."]}}